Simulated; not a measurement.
{"formula": "InSe", "space_group": "R3m", "property": "relaxed structure and ground state", "method": {"name": "rVV10", "program": "VASP 6.6.1", "in_general": "The crystal is relaxed with density functional theory in VASP, a plane-wave PAW code, using rVV10, a nonlocal van der Waals functional, with spin. DFT starts from a learned potential's guess (PET-MAD or PET-OMat) where that lies near the starting structure, and from the starting structure too where the guess goes far. A few collinear magnetic orders are tried wherever a moment survives, and the relaxation keeps the starting symmetry unless such an order lowers it. All this is at 0 K, for perfectly ordered crystals, without zero-point energy, spin–orbit coupling or a Hubbard U. VASP gives the energies, forces and stresses, and our own optimiser moves the atoms and the cell, with the stress corrected for the finite cutoff."}, "structure": {"cell": {"a": 4.125, "c": 25.059}, "sites": [["In", "3a", 0, 0, 0], ["In", "3a", 0, 0, 0.1133], ["Se", "3a", 0, 0, 0.2822], ["Se", "3a", 0, 0, 0.4978]], "relaxed_in": "rVV10", "starting_structure": "a calculated one from the Materials Project", "before_relaxation": {"space_group": "R3m", "cell": {"a": 4.047, "c": 25.826}, "sites": [["In", "3a", 0, 0, 0], ["In", "3a", 0, 0, 0.1085], ["Se", "3a", 0, 0, 0.2845], ["Se", "3a", 0, 0, 0.4906]]}}, "values": {"volume_Å3_per_atom": 30.77, "density_g_per_cm3": 5.23, "formation_energy_eV_per_atom": -0.478, "band_gap_eV": 0.0, "magnetic_order": "none"}, "notes_on_the_results": {"notes": ["Relaxed InSe: space group R3m, 4 atoms in the primitive cell, 30.77 Å³ per atom, 5.23 g/cm³", "Neighbours: In1 has 3 Se at 2.70 Å and 1 In at 2.84 Å [InSe₃, with angles of 99°]. In2 has 3 Se at 2.71 Å and 1 In at 2.84 Å [InSe₃, with angles of 99°]. Se1 has 3 In at 2.70 Å. Se2 has 3 In at 2.71 Å.", "The strongest bonds, judged by their lengths, form layers, and the shortest contact between those is Se–Se at 3.79 Å.", "Formation energy: −0.478 eV per atom, from fcc In (space group Fm-3m, not its usual form) and trigonal Se (space group P3_121).", "Magnetism: no moments survive from a start with parallel spins.", "Band gap (rVV10): none, or under 0.05 eV, as the valence and conduction bands touch or nearly do. They are at most 0.04 eV apart, and the search goes no further. The density of states at the Fermi level, averaged over about 0.1 eV, is under 0.02 per eV per atom."]}, "run_times": {"this_calculation": ["VASP, rVV10 single point (4 atoms, 49 k-points, spin-polarised, light settings): 20 s on 16 vCPUs (AMD EPYC).", "The learned potential PET-OMat, finite-difference Hessian to precondition DFT's relaxation, 2 runs (4 atoms): 9 to 13 s each on 4 vCPUs (Intel Xeon).", "VASP, rVV10 relaxation, 2 runs (4 atoms): 67 s (49 k-points, 5 steps) and 69 s (196 k-points, 3 steps) on 16 vCPUs.", "VASP, rVV10 single point with band energies (4 atoms, 196 k-points, bands at 530 k-points): 2.5 min on 16 vCPUs (Intel Xeon).", "Together these used 83 vCPU-minutes."]}}